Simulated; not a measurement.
{"formula": "Ba2Nb5O9", "space_group": "P4/mmm", "property": "electric field gradients and quadrupole couplings", "method": {"name": "r²SCAN", "program": "dft", "known_error": "In our tests on 74 crystals, 83 quadrupole couplings of various elements lay typically 10% from the measured ones, and within 25% four times in five, though small ones can be far off."}, "notes": ["The gradients are for atoms at rest. Vzz is the tensor's principal value of largest size. A coupling is the size of eQVzz/h, for the isotope's tabulated quadrupole moment Q (Stone, IAEA, INDC(NDS)-0833, 2021). A site's number counts its element's sites in the structure's order."], "caution": "Some of these results are doubtful; see the notes after them.", "values": {"sites": {"Ba": {"Vzz_1e21_V_per_m2": -0.57, "asymmetry": 0.0, "isotope": "137Ba", "quadrupole_coupling_size_MHz": 3.27, "highest_NQR_line_MHz": 1.63}, "Nb1": {"Vzz_1e21_V_per_m2": -9.36, "asymmetry": 0.0, "Vzz_axis": "along c (towards a neighbouring O)", "isotope": "93Nb", "quadrupole_coupling_size_MHz": 72.4, "highest_NQR_line_MHz": 12.1}, "Nb2": {"Vzz_1e21_V_per_m2": -16.8, "asymmetry": 0.26, "Vzz_axis": "at right angles to c", "isotope": "93Nb", "quadrupole_coupling_size_MHz": 130, "highest_NQR_line_MHz": 21.5}, "Nb3": {"Vzz_1e21_V_per_m2": -7.65, "asymmetry": 0.0, "Vzz_axis": "along c (towards a neighbouring O)", "isotope": "93Nb", "quadrupole_coupling_size_MHz": 59.2, "highest_NQR_line_MHz": 9.86}, "O1": {"Vzz_1e21_V_per_m2": -1.45, "asymmetry": 0.0, "isotope": "17O", "quadrupole_coupling_size_MHz": 0.901, "highest_NQR_line_MHz": 0.27}, "O2": {"Vzz_1e21_V_per_m2": 2.35, "asymmetry": 0.88, "isotope": "17O", "quadrupole_coupling_size_MHz": 1.45, "highest_NQR_line_MHz": 0.392}, "O3": {"Vzz_1e21_V_per_m2": 0.88, "asymmetry": 0.0, "isotope": "17O", "quadrupole_coupling_size_MHz": 0.542, "highest_NQR_line_MHz": 0.163}, "O4": {"Vzz_1e21_V_per_m2": 0.97, "asymmetry": 0.12, "isotope": "17O", "quadrupole_coupling_size_MHz": 0.6, "highest_NQR_line_MHz": 0.179}}}, "structure": {"cell": {"a": 4.179, "c": 12.246}, "sites": [["Ba", "2g", 0, 0, 0.1682], ["Nb", "1c", 0.5, 0.5, 0], ["Nb", "2e", 0, 0.5, 0.5], ["Nb", "2h", 0.5, 0.5, 0.337], ["O", "1b", 0, 0, 0.5], ["O", "2f", 0, 0.5, 0], ["O", "2h", 0.5, 0.5, 0.1607], ["O", "4i", 0, 0.5, 0.3273]], "relaxed_in": "r²SCAN", "starting_structure": "a measured one from the Crystallography Open Database"}, "ground_state": {"method": "r²SCAN", "program": "dft", "energy_above_hull_meV_per_atom": 0, "magnetic_order": "none"}, "notes_on_the_results": {"notes": ["By Löwdin's projections, Nb1's d orbitals hold 3.24 electrons, and dxy + dx²−y² − (dxz + dyz)/2 − dz² is +0.12, with z along the axis of Vzz; Nb2's d orbitals hold 3.87 electrons, and dxy + dx²−y² − (dxz + dyz)/2 − dz² is −0.95, with z along the axis of Vzz; Nb3's d orbitals hold 3.66 electrons, and dxy + dx²−y² − (dxz + dyz)/2 − dz² is −0.56, with z along the axis of Vzz. These counts move charge from anions to cations, so they compare only between sites with like neighbours, and to about 0.03 electron. A positive imbalance makes Vzz more positive, but uneven p orbitals, which aren't counted, often outweigh it.", "At Ba, O1, O2, O3 and O4, a coarser mesh of k-points may change the gradient by up to a quarter, or by 0.04 × 10²¹ V/m² where it is small.", "Where the asymmetry is near 1, Vzz's sign and axis say little."]}, "run_times": {"this_property": ["r²SCAN single point with electric field gradients (16 atoms, 864 k-points): 16 s on 16 vCPUs (Intel Xeon).", "r²SCAN single point with electric field gradients (16 atoms, 392 k-points): 10 s on 4 vCPUs (AMD EPYC).", "r²SCAN single point (16 atoms, 392 k-points): 38 s on 4 vCPUs (AMD EPYC).", "Together these used 7.5 vCPU-minutes."]}}